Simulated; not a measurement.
{"formula": "Gd3FeO6", "space_group": "Cmc2_1", "property": "Bader charges", "method": {"name": "r²SCAN+U (U = 2.5 eV on Fe), with Bader's analysis of the density", "program": "our DFT code", "known_error": "In our tests on over 100 crystals, our DFT code's and VASP's mean charges of an element differed by 0.01 e in the median, and by about 0.3 e at most, in perchlorates, where our DFT code's match a calculation with all the electrons."}, "notes": ["A Bader charge is not an oxidation state: in a salt it's usually smaller, and in an alloy it also counts how the atoms share the space.", "Our own script averages the atoms' charges, and gives any maximum of the density on a bond between two like atoms of a non-metal or metalloid to those atoms.", "The remaining notes are on the crystal's structure and ground state.", "In our tests on oxides, the gap in r²SCAN with a U missed measured ones by 0.5 eV on average, and was about as often too wide as too narrow.", "r²SCAN+U can choose the wrong magnetic order, or give one to a crystal that really has none."], "caution": "The crystal's structure or ground state is in some doubt; see the notes after the results.", "values": {"mean_charges_e": {"Gd": 2.15, "Fe": 1.73, "O": -1.36}, "mean_basin_volumes_Å3": {"Gd": 14.5, "Fe": 10.2, "O": 14.2}}, "structure": {"cell": {"a": 8.974, "b": 11.26, "c": 5.505}, "sites": [["Gd", "4a", 0, 0.1031, 0], ["Gd", "8b", 0.1927, 0.3943, 0.0451], ["Fe", "4a", 0, 0.3081, 0.5762], ["O", "4a", 0, 0.284, 0.2372], ["O", "4a", 0, 0.4605, 0.7251], ["O", "8b", 0.1571, 0.2372, 0.7536], ["O", "8b", 0.1603, 0.0152, 0.2734]], "relaxed_in": "r²SCAN+U (U = 2.5 eV on Fe)", "starting_structure": "a calculated one from the Materials Project"}, "ground_state": {"method": "r²SCAN+U", "program": "our DFT code", "energy_above_hull_meV_per_atom": 9, "magnetic_order": "ferrimagnetic", "kind_of_order_is_decided_in_this_method": false}, "notes_on_the_results": {"notes": ["The remaining notes are on the crystal's structure and ground state.", "The magnetic order is undecided, since the lowest states are too close to rank with confidence.", "The gap depends on the order: in r²SCAN+U and on the same k-points, another state, with opposed spins and no net moment, has a gap that is 0.09 eV wider."]}, "run_times": {"this_property": ["Our DFT code, r²SCAN+U single point with Bader charges (20 atoms, 180 k-points, spin-polarised): 2.2 min on 16 vCPUs (AMD EPYC)."]}}